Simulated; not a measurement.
{"formula": "Zr2Co2Zn3", "space_group": "C2/m", "property": "altermagnetism and spin splitting", "method": {"name": "r²SCAN", "program": "dft", "known_error": "Its classing of a given order agreed with a second analysis for all 137 antiferromagnets in our tests, so it is as sure as the calculated order and structure."}, "notes": ["The remaining notes are on the crystal's structure and ground state.", "r²SCAN puts the magnetic metals Cr, Fe and Co too low in energy beside many of their compounds, so one that has been made can seem unstable, most of all where that element is among its competing phases.", "r²SCAN can give a metal moments that are too large, or that the real one lacks, and can choose the wrong order."], "values": {"is_altermagnet": false, "largest_spin_moment_within_a_sphere_μB": 1.14}, "structure": {"cell": {"a": 9.116, "b": 4.08, "c": 5.99, "beta": 104.28}, "sites": [["Zr", "4i", 0.377, 0, 0.6471], ["Co", "4i", 0.0932, 0, 0.6577], ["Zn", "2a", 0, 0, 0], ["Zn", "4i", 0.2939, 0, 0.123]], "relaxed_in": "r²SCAN", "starting_structure": "a calculated one from the Alexandria database"}, "ground_state": {"method": "r²SCAN", "program": "dft", "energy_above_hull_meV_per_atom": 85, "magnetic_order": "antiferromagnetic"}, "notes_on_the_results": {"notes": ["In the calculated order, spins are parallel out to 4.08 Å, and opposed in all of the Co–Co pairs at 4.31 Å and in none at 4.64 Å. The real crystal's pattern can be another.", "It isn't an altermagnet, since a translation takes one spin's atoms to the other's, which makes the two spins' bands the same at every k-point. None of the orders that were searched is one."]}}